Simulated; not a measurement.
{"formula": "Bi2FeTiO6", "space_group": "Pm", "property": "orbital make-up of the electronic states", "method": {"name": "r²SCAN+U (U = 2.5 eV on Fe and 1.4 eV on Ti), with Löwdin's projections of the states", "program": "our DFT code", "known_error": "In our tests on eleven compounds of Cr to Ni, VASP's U, which acts on other orbitals than our DFT code's, gave the d states 1 to 9 points more of the valence edge, in one made the lowest empty state another band's, and moved the d states' centre up by up to 0.4 eV and the anion's p down by up to 0.6 in the five where those were compared, while another choice of orbitals often changes a share by 10 to 60% of itself."}, "notes": ["Our DFT code projects the states on free atoms' orbitals, made orthogonal by Löwdin's method, and our own script averages over energy, so counts and shares are approximate.", "A shell's centre is the mean energy of the middle 80% of its filled states, over all its element's atoms, and its marks are the means around their 10% and 90% points. Its count includes its share of the bonds, so a formally empty shell has one too.", "What a shell has below the lowest energy that is counted, as in the 2s bands of N, O and F, is left out, so its count can be short.", "Energies are from the valence-band top, and states are counted down to −12 eV, or −17 for Bi 6s. A shell may have gaps between its marks, so its centre is a mean and needn't be a level. Weight in a distant band can pull a mark far out, and the centre too.", "The U lowers the filled states of the shell that it acts on and raises the empty ones, so these figures depend on its size.", "The shares of the highest filled and the lowest empty state are means over any states that are degenerate with them. Those within 0.3 eV can differ, since a flatter band nearby can outweigh that state.", "The rest of the states lies in shells that aren't named, such as most elements' outer s, or in no orbital, as between the atoms. Most metals' empty p shells aren't projected on, so their neighbours' counts and shares take in part of that weight.", "These states are calculated without spin–orbit coupling, which would split Bi 6p.", "The remaining notes are on the crystal's structure and ground state.", "In our tests on oxides, the gap in r²SCAN with a U missed measured ones by 0.5 eV on average, and was about as often too wide as too narrow.", "With spin–orbit coupling a gap in r²SCAN+U is usually too narrow, so it needn't be nearer the real one than the gap without.", "r²SCAN+U can choose the wrong magnetic order, or give one to a crystal that really has none."], "caution": "The crystal's structure or ground state is in some doubt; see the notes after the results.", "values": {"filled_shells": {"Bi 6s": {"electrons_per_atom": 1.7, "centre_eV": -9.79, "lower_mark_eV": -11.2, "upper_mark_eV": -3.0}, "Bi 6p": {"electrons_per_atom": 1.4, "centre_eV": -5.02, "lower_mark_eV": -6.4, "upper_mark_eV": -2.5}, "Fe 3d": {"electrons_per_atom": 6.2, "centre_eV": -3.27, "lower_mark_eV": -6.0, "upper_mark_eV": -0.3}, "Ti 3d": {"electrons_per_atom": 1.9, "centre_eV": -4.64, "lower_mark_eV": -6.3, "upper_mark_eV": -2.8}, "O 2p": {"electrons_per_atom": 5.0, "centre_eV": -4.08, "lower_mark_eV": -6.4, "upper_mark_eV": -2.1}}, "shares_within_0.3_eV_of_the_valence_band_top_percent": {"Fe 3d": 88, "O 2p": 7, "Bi 6p": 2, "Ti 3d": 1, "the rest": 1}, "shares_within_0.3_eV_of_the_conduction_band_bottom_percent": {"Bi 6p": 66, "O 2p": 8, "Ti 3d": 3, "Fe 3d": 3, "Bi 6s": 2, "the rest": 18}, "shares_of_the_highest_filled_state_percent": {"Fe 3d": 88, "O 2p": 8, "Ti 3d": 2, "Bi 6p": 1, "the rest": 1}, "shares_of_the_lowest_empty_state_percent": {"Bi 6p": 68, "O 2p": 6, "Fe 3d": 3, "Ti 3d": 3, "Bi 6s": 1, "the rest": 19}}, "structure": {"cell": {"a": 4.851, "b": 5.385, "c": 5.381, "beta": 91.06}, "sites": [["Bi", "1a", 0, 0, 0], ["Bi", "1b", 0.0307, 0.5, 0.5406], ["Fe", "1a", 0.4573, 0, 0.5546], ["Ti", "1b", 0.4256, 0.5, 0.0709], ["O", "1a", 0.8438, 0, 0.62], ["O", "1b", 0.7889, 0.5, 0.0712], ["O", "2c", 0.2868, 0.2596, 0.821], ["O", "2c", 0.2952, 0.2621, 0.3093]], "relaxed_in": "r²SCAN+U (U = 2.5 eV on Fe and 1.4 eV on Ti)", "starting_structure": "a calculated one from the Alexandria database"}, "ground_state": {"method": "r²SCAN+U", "program": "our DFT code", "energy_above_hull_meV_per_atom": 46, "magnetic_order": "antiferromagnetic"}, "notes_on_the_results": {"notes": ["The remaining notes are on the crystal's structure and ground state.", "Another structure of this formula, one from the Materials Project in space group P1, lies 7 meV per atom below the crystal.", "The electrons with a U may settle in several states, and this is the lowest that a search found in this cell."]}, "run_times": {"this_property": ["Our DFT code, r²SCAN+U single point with density of states (20 atoms, 150 k-points, 891-point k-mesh for the density of states, spin-polarised): 2.5 min on 16 vCPUs (AMD EPYC)."]}}